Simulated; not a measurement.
{"formula": "Sc5Co2Ir", "space_group": "I4/mcm", "property": "orbital make-up of the electronic states", "method": {"name": "r²SCAN, with Löwdin's projections of the states", "program": "our DFT code", "known_error": "In our tests on 61 crystals, our DFT code and VASP agreed within 0.05 eV on a centre and 1 point on a share nine times in ten, but another choice of orbitals often changes a share by 10 to 60% of itself, and typically moves a centre by 0.1 eV, or by 0.3 for an early metal's d and 0.7 for a metal's p."}, "notes": ["Our DFT code projects the states on free atoms' orbitals, made orthogonal by Löwdin's method, and our own script averages over energy, so counts and shares are approximate.", "A shell's centre is the mean energy of the middle 80% of its filled states, over all its element's atoms, and its marks are the means around their 10% and 90% points. Its count includes its share of the bonds, so a formally empty shell has one too.", "Energies are from the Fermi level, and states are counted down to −12 eV, or −17 for Sc 3d. A shell may have gaps between its marks, so its centre is a mean and needn't be a level. Weight in a distant band can pull a mark far out, and the centre too.", "Densities of states are of both spins, and are converged to about 5%, except beside narrow peaks and in dips. Those at the Fermi level are averaged over about 0.1 eV, so beside a steep edge they take in its tail.", "The rest of the states lies in shells that aren't named, such as most elements' outer s, or in no orbital, as between the atoms. Most metals' empty p shells aren't projected on, so their neighbours' counts and shares take in part of that weight.", "The d shell of Sc is wide enough to take in part of the neighbours' states, so its weight in the filled states and at the Fermi level can be too high.", "These states are calculated without spin–orbit coupling, which would split Ir 5d.", "The remaining notes are on the crystal's structure and ground state.", "r²SCAN puts the magnetic metals Cr, Fe and Co too low in energy beside many of their compounds, so one that has been made can seem unstable, most of all where that element is among its competing phases.", "r²SCAN can give a metal moments that are too large, or that the real one lacks, and can choose the wrong order."], "structure": {"cell": {"a": 6.577, "c": 13.615}, "sites": [["Sc", "4c", 0, 0, 0], ["Sc", "16l", 0.1785, 0.6785, 0.144], ["Co", "8h", 0.3846, 0.8846, 0], ["Ir", "4a", 0, 0, 0.25]], "relaxed_in": "r²SCAN", "starting_structure": "a calculated one from the Alexandria database"}, "values": {"filled_shells": {"Sc 3d": {"electrons_per_atom": 1.8, "centre_eV": -1.88, "lower_mark_eV": -3.5, "upper_mark_eV": -0.3}, "Co 3d": {"electrons_per_atom": 8.0, "centre_eV": -1.89, "lower_mark_eV": -3.1, "upper_mark_eV": -0.8}, "Ir 5d": {"electrons_per_atom": 8.2, "centre_eV": -2.89, "lower_mark_eV": -3.4, "upper_mark_eV": -1.9}}, "states_at_the_fermi_level_per_eV_per_atom": 0.64, "mean_states_per_eV_per_atom_in_ranges_from_the_fermi_level": {"−1.5 to 0 eV": 0.93, "−0.3 to 0 eV": 0.74, "0 to 0.3 eV": 0.82, "0 to 1.5 eV": 1.13}, "shares_at_the_fermi_level_percent": {"Sc 3d": 58, "Co 3d": 20, "Ir 5d": 2, "the rest": 19}, "states_at_the_fermi_level_per_eV_per_atom_of_its_element": {"Sc 3d": 0.6, "Co 3d": 0.52, "Ir 5d": 0.11}}, "ground_state": {"method": "r²SCAN", "program": "our DFT code", "energy_above_hull_meV_per_atom": 66, "magnetic_order": "antiferromagnetic"}, "notes_on_the_results": {"notes": ["Within 1.5 eV of the Fermi level the density of states, per eV and atom and averaged over about 0.1 eV, is highest (1.40) at +0.95 eV. Within 1.5 eV of the Fermi level it is lowest (0.64) at the Fermi level."]}, "run_times": {"this_property": ["Our DFT code, r²SCAN single point with density of states (32 atoms, 108 k-points, 500-point k-mesh for the density of states, spin-polarised): 2.8 min on 16 vCPUs (AMD EPYC)."]}}